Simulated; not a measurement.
{"material": "amorphous Ti₀.₇Hf₀.₃O₂ on 4H-SiC", "family": "amorphous insulators on GaN and silicon carbide", "design": {"channel": "4H-SiC", "host": "Ti", "guest": "Hf", "share": 0.3, "nitrogen": 0}, "what": "one periodic stack of amorphous Ti₀.₇Hf₀.₃O₂ and 4H-SiC(0001), with two interfaces", "formula": "Hf10Ti23C120H24O78Si120", "method": "Quenched from the melt with the learned potential PET-MAD, and partly relaxed in r²SCAN with the channel's inner planes held. The barriers use this stack's line-up, HSE06 edges for the channel, and dielectric-dependent PBE0 edges for the vibrating glass. The channel is two mirrored halves, whose backs are capped with hydrogen and face each other across a gap.", "check_against_measurements": {"summary": "Barriers for holes were compared with 18 photoemission values from three groups, mostly of simple oxides on GaN. A change of insulator within one group's values was 0.63 eV off, against 1.03 eV for predicting no change, but among the metal oxides alone it was hardly better than predicting no change. Barriers for electrons failed the same check (1.6 eV off, no better than no change), and oxynitrides, the interface's own dipole and the other properties are unchecked.", "properties": {"barrier for holes": {"bar": "missed, with an error in a change of 0.63 eV, where 0.5 was allowed and predicting no change gives 1.03", "least_change_taken_as_resolved": "0.65 eV"}}, "failed": {"barrier for electrons": "an error in a change of 1.63 eV, against a bar of 0.50 and 1.60 for predicting no change"}}, "known_limit": "Against 12 measured cases on GaN and SiC, ten of this method's conduction edges were within about 0.8 eV, as often high as low. MgO's was about 3 eV too low, and that of an oxide of Al and Ti 1.5 eV too high. So a change in the barrier for electrons between insulators was no better than predicting none.", "caveats": ["By our own rule, a cell is partly crystallised if its cations' strongest Bragg peak is over half a perfect crystal's. Glassy ones have 0.15 to 0.4 of it, and some lie between.", "The hybrid's gaps of these glasses can miss those of real films by about 2 eV either way. Silica's is 9.9 eV against a measured 8.9 (Afanas'ev and Stesmans, 2000), and MgO's barriers on GaN are 2.3 eV for holes and 0.1 for electrons, against a measured 1.2 and 2.8 (Supardan and colleagues, 2019)."], "quench_ps": 14.1, "partly_crystallised": false, "strongest_bragg_peak_of_the_cations": 0.358, "barriers_ev": {"electrons": 0.068, "holes": 1.711}, "r2scan_gap_at_one_k_point_ev": 1.856, "largest_force_left_ev_angstrom": 0.105, "structure_from_learned_potential": {"lattice_angstrom": [[9.228, 5.328, 0.0], [-9.228, 5.328, 0.0], [0.0, 0.0, 45.553]], "sites_fractional": [["Si", 0.9953, 0.5024, 0.6026], ["Si", 0.1619, 0.8369, 0.6035], ["Si", 0.9954, 0.9992, 0.6021], ["Si", 0.1636, 0.3363, 0.6016], ["Si", 0.3301, 0.6682, 0.6009], ["Si", 0.3278, 0.1671, 0.6011], ["Si", 0.4966, 0.5031, 0.6014], ["Si", 0.6613, 0.8347, 0.6009], ["Si", 0.4962, 0.0006, 0.6025], ["Si", 0.6631, 0.3336, 0.6013], ["Si", 0.8309, 0.6674, 0.6019], ["Si", 0.8313, 0.1729, 0.6031], ["C", 0.1629, 0.6701, 0.5892], ["C", 0.3295, 0.0005, 0.5885], ["C", 0.1613, 0.1674, 0.5882], ["C", 0.3303, 0.5014, 0.587], ["C", 0.4957, 0.835, 0.5877], ["C", 0.4961, 0.3344, 0.5887], ["C", 0.6647, 0.6679, 0.5878], ["C", 0.8312, 0.004, 0.5889], ["C", 0.663, 0.1666, 0.5881], ["C", 0.8297, 0.5009, 0.5877], ["C", 0.9971, 0.8344, 0.5878], ["C", 0.9981, 0.3371, 0.5884], ["Si", 0.1657, 0.6674, 0.5469], ["Si", 0.3325, 0.9997, 0.5467], ["Si", 0.1654, 0.1666, 0.5465], ["Si", 0.3328, 0.5002, 0.5461], ["Si", 0.4992, 0.8337, 0.5463], ["Si", 0.4993, 0.3335, 0.5466], ["Si", 0.6664, 0.6667, 0.5464], ["Si", 0.8333, 0.0011, 0.5468], ["Si", 0.6661, 0.1663, 0.5466], ["Si", 0.8329, 0.5002, 0.5464], ["Si", 0.9997, 0.8335, 0.5465], ["Si", 0.9996, 0.3341, 0.5467], ["C", 0.1667, 0.5, 0.5326], ["C", 0.3333, 0.8333, 0.5326], ["C", 0.1667, 1.0, 0.5326], ["C", 0.3333, 0.3333, 0.5326], ["C", 0.5, 0.6667, 0.5326], ["C", 0.5, 0.1667, 0.5326], ["C", 0.6667, 0.5, 0.5326], ["C", 0.8333, 0.8333, 0.5326], ["C", 0.6667, 1.0, 0.5326], ["C", 0.8333, 0.3333, 0.5326], ["C", 0.0, 0.6667, 0.5326], ["C", 0.0, 0.1667, 0.5326], ["Si", 0.1667, 0.5, 0.491], ["Si", 0.3333, 0.8333, 0.491], ["Si", 0.1667, 1.0, 0.491], ["Si", 0.3333, 0.3333, 0.491], ["Si", 0.5, 0.6667, 0.491], ["Si", 0.5, 0.1667, 0.491], ["Si", 0.6667, 0.5, 0.491], ["Si", 0.8333, 0.8333, 0.491], ["Si", 0.6667, 1.0, 0.491], ["Si", 0.8333, 0.3333, 0.491], ["Si", 0.0, 0.6667, 0.491], ["Si", 0.0, 0.1667, 0.491], ["C", 0.1667, 0.6667, 0.4772], ["C", 0.3333, 0.0, 0.4772], ["C", 0.1667, 0.1667, 0.4772], ["C", 0.3333, 0.5, 0.4772], ["C", 0.5, 0.8333, 0.4772], ["C", 0.5, 0.3333, 0.4772], ["C", 0.6667, 0.6667, 0.4772], ["C", 0.8333, 0.0, 0.4772], ["C", 0.6667, 0.1667, 0.4772], ["C", 0.8333, 0.5, 0.4772], ["C", 0.0, 0.8333, 0.4772], ["C", 0.0, 0.3333, 0.4772], ["Si", 0.1667, 0.6667, 0.4358], ["Si", 0.3333, 0.0, 0.4358], ["Si", 0.1667, 0.1667, 0.4358], ["Si", 0.3333, 0.5, 0.4358], ["Si", 0.5, 0.8333, 0.4358], ["Si", 0.5, 0.3333, 0.4358], ["Si", 0.6667, 0.6667, 0.4358], ["Si", 0.8333, 0.0, 0.4358], ["Si", 0.6667, 0.1667, 0.4358], ["Si", 0.8333, 0.5, 0.4358], ["Si", 0.0, 0.8333, 0.4358], ["Si", 0.0, 0.3333, 0.4358], ["C", 1.0, 0.5, 0.4221], ["C", 0.1667, 0.8333, 0.4221], ["C", 0.0, 0.0, 0.4221], ["C", 0.1667, 0.3333, 0.4221], ["C", 0.3333, 0.6667, 0.4221], ["C", 0.3333, 0.1667, 0.4221], ["C", 0.5, 0.5, 0.4221], ["C", 0.6667, 0.8333, 0.4221], ["C", 0.5, 1.0, 0.4221], ["C", 0.6667, 0.3333, 0.4221], ["C", 0.8333, 0.6667, 0.4221], ["C", 0.8333, 0.1667, 0.4221], ["Si", 1.0, 0.5, 0.3805], ["Si", 0.1667, 0.8333, 0.3805], ["Si", 0.0, 0.0, 0.3805], ["Si", 0.1667, 0.3333, 0.3805], ["Si", 0.3333, 0.6667, 0.3805], ["Si", 0.3333, 0.1667, 0.3805], ["Si", 0.5, 0.5, 0.3805], ["Si", 0.6667, 0.8333, 0.3805], ["Si", 0.5, 1.0, 0.3805], ["Si", 0.6667, 0.3333, 0.3805], ["Si", 0.8333, 0.6667, 0.3805], ["Si", 0.8333, 0.1667, 0.3805], ["C", 0.1667, 0.6667, 0.3667], ["C", 0.3333, 0.0, 0.3667], ["C", 0.1667, 0.1667, 0.3667], ["C", 0.3333, 0.5, 0.3667], ["C", 0.5, 0.8333, 0.3667], ["C", 0.5, 0.3333, 0.3667], ["C", 0.6667, 0.6667, 0.3667], ["C", 0.8333, 0.0, 0.3667], ["C", 0.6667, 0.1667, 0.3667], ["C", 0.8333, 0.5, 0.3667], ["C", 0.0, 0.8333, 0.3667], ["C", 0.0, 0.3333, 0.3667], ["H", 0.1667, 0.6667, 0.3432], ["H", 0.3333, 0.0, 0.3432], ["H", 0.1667, 0.1667, 0.3432], ["H", 0.3333, 0.5, 0.3432], ["H", 0.5, 0.8333, 0.3432], ["H", 0.5, 0.3333, 0.3432], ["H", 0.6667, 0.6667, 0.3432], ["H", 0.8333, 0.0, 0.3432], ["H", 0.6667, 0.1667, 0.3432], ["H", 0.8333, 0.5, 0.3432], ["H", 0.0, 0.8333, 0.3432], ["H", 0.0, 0.3333, 0.3432], ["Si", 0.0022, 0.5021, 0.0004], ["Si", 0.1687, 0.8379, 0.9993], ["Si", 0.0036, 0.0056, 0.0007], ["Si", 0.1699, 0.3367, 0.0009], ["Si", 0.3355, 0.6686, 0.0014], ["Si", 0.3369, 0.1738, 0.9982], ["Si", 0.5016, 0.5024, 0.001], ["Si", 0.6658, 0.8314, 0.001], ["Si", 0.5159, 0.0029, 0.997], ["Si", 0.6661, 0.3358, 0.0005], ["Si", 0.8353, 0.6723, 1.0], ["Si", 0.8378, 0.1755, 0.0012], ["C", 0.1683, 0.6705, 0.0135], ["C", 0.3419, 0.0053, 0.0106], ["C", 0.1702, 0.1699, 0.0139], ["C", 0.3354, 0.5015, 0.0147], ["C", 0.5018, 0.8346, 0.0143], ["C", 0.5005, 0.3361, 0.0142], ["C", 0.6679, 0.6673, 0.0144], ["C", 0.8336, 0.0032, 0.0133], ["C", 0.6703, 0.1719, 0.014], ["C", 0.8346, 0.5037, 0.0131], ["C", 0.0019, 0.8375, 0.0142], ["C", 0.0045, 0.3373, 0.0148], ["Si", 0.1668, 0.6675, 0.0551], ["Si", 0.3356, 0.0013, 0.0538], ["Si", 0.1676, 0.1671, 0.0553], ["Si", 0.3337, 0.5, 0.0557], ["Si", 0.5002, 0.834, 0.0553], ["Si", 0.4996, 0.3334, 0.0554], ["Si", 0.6668, 0.6666, 0.0556], ["Si", 0.8333, 0.0005, 0.0551], ["Si", 0.6667, 0.1672, 0.0552], ["Si", 0.8334, 0.5007, 0.055], ["Si", 0.0003, 0.834, 0.0553], ["Si", 0.0008, 0.3339, 0.0557], ["C", 0.1667, 0.5, 0.069], ["C", 0.3333, 0.8333, 0.069], ["C", 0.1667, 1.0, 0.069], ["C", 0.3333, 0.3333, 0.069], ["C", 0.5, 0.6667, 0.069], ["C", 0.5, 0.1667, 0.069], ["C", 0.6667, 0.5, 0.069], ["C", 0.8333, 0.8333, 0.069], ["C", 0.6667, 1.0, 0.069], ["C", 0.8333, 0.3333, 0.069], ["C", 0.0, 0.6667, 0.069], ["C", 0.0, 0.1667, 0.069], ["Si", 0.1667, 0.5, 0.1105], ["Si", 0.3333, 0.8333, 0.1105], ["Si", 0.1667, 1.0, 0.1105], ["Si", 0.3333, 0.3333, 0.1105], ["Si", 0.5, 0.6667, 0.1105], ["Si", 0.5, 0.1667, 0.1105], ["Si", 0.6667, 0.5, 0.1105], ["Si", 0.8333, 0.8333, 0.1105], ["Si", 0.6667, 1.0, 0.1105], ["Si", 0.8333, 0.3333, 0.1105], ["Si", 0.0, 0.6667, 0.1105], ["Si", 0.0, 0.1667, 0.1105], ["C", 0.1667, 0.6667, 0.1244], ["C", 0.3333, 0.0, 0.1244], ["C", 0.1667, 0.1667, 0.1244], ["C", 0.3333, 0.5, 0.1244], ["C", 0.5, 0.8333, 0.1244], ["C", 0.5, 0.3333, 0.1244], ["C", 0.6667, 0.6667, 0.1244], ["C", 0.8333, 0.0, 0.1244], ["C", 0.6667, 0.1667, 0.1244], ["C", 0.8333, 0.5, 0.1244], ["C", 0.0, 0.8333, 0.1244], ["C", 0.0, 0.3333, 0.1244], ["Si", 0.1667, 0.6667, 0.1658], ["Si", 0.3333, 0.0, 0.1658], ["Si", 0.1667, 0.1667, 0.1658], ["Si", 0.3333, 0.5, 0.1658], ["Si", 0.5, 0.8333, 0.1658], ["Si", 0.5, 0.3333, 0.1658], ["Si", 0.6667, 0.6667, 0.1658], ["Si", 0.8333, 0.0, 0.1658], ["Si", 0.6667, 0.1667, 0.1658], ["Si", 0.8333, 0.5, 0.1658], ["Si", 0.0, 0.8333, 0.1658], ["Si", 0.0, 0.3333, 0.1658], ["C", 1.0, 0.5, 0.1795], ["C", 0.1667, 0.8333, 0.1795], ["C", 0.0, 0.0, 0.1795], ["C", 0.1667, 0.3333, 0.1795], ["C", 0.3333, 0.6667, 0.1795], ["C", 0.3333, 0.1667, 0.1795], ["C", 0.5, 0.5, 0.1795], ["C", 0.6667, 0.8333, 0.1795], ["C", 0.5, 1.0, 0.1795], ["C", 0.6667, 0.3333, 0.1795], ["C", 0.8333, 0.6667, 0.1795], ["C", 0.8333, 0.1667, 0.1795], ["Si", 1.0, 0.5, 0.2211], ["Si", 0.1667, 0.8333, 0.2211], ["Si", 0.0, 0.0, 0.2211], ["Si", 0.1667, 0.3333, 0.2211], ["Si", 0.3333, 0.6667, 0.2211], ["Si", 0.3333, 0.1667, 0.2211], ["Si", 0.5, 0.5, 0.2211], ["Si", 0.6667, 0.8333, 0.2211], ["Si", 0.5, 1.0, 0.2211], ["Si", 0.6667, 0.3333, 0.2211], ["Si", 0.8333, 0.6667, 0.2211], ["Si", 0.8333, 0.1667, 0.2211], ["C", 0.1667, 0.6667, 0.2349], ["C", 0.3333, 0.0, 0.2349], ["C", 0.1667, 0.1667, 0.2349], ["C", 0.3333, 0.5, 0.2349], ["C", 0.5, 0.8333, 0.2349], ["C", 0.5, 0.3333, 0.2349], ["C", 0.6667, 0.6667, 0.2349], ["C", 0.8333, 0.0, 0.2349], ["C", 0.6667, 0.1667, 0.2349], ["C", 0.8333, 0.5, 0.2349], ["C", 0.0, 0.8333, 0.2349], ["C", 0.0, 0.3333, 0.2349], ["H", 0.1667, 0.6667, 0.2584], ["H", 0.3333, 0.0, 0.2584], ["H", 0.1667, 0.1667, 0.2584], ["H", 0.3333, 0.5, 0.2584], ["H", 0.5, 0.8333, 0.2584], ["H", 0.5, 0.3333, 0.2584], ["H", 0.6667, 0.6667, 0.2584], ["H", 0.8333, 0.0, 0.2584], ["H", 0.6667, 0.1667, 0.2584], ["H", 0.8333, 0.5, 0.2584], ["H", 0.0, 0.8333, 0.2584], ["H", 0.0, 0.3333, 0.2584], ["O", 0.3493, 0.391, 0.7422], ["O", 0.8481, 0.1897, 0.965], ["Hf", 0.9676, 0.0714, 0.7197], ["O", 0.6706, 0.5111, 0.9175], ["Ti", 0.3287, 0.5067, 0.6548], ["O", 0.6357, 0.8606, 0.7934], ["Ti", 0.4824, 0.517, 0.7119], ["O", 0.0135, 0.0163, 0.9646], ["O", 0.1462, 0.5113, 0.7464], ["Hf", 0.0095, 0.8453, 0.9364], ["Hf", 0.5142, 0.3781, 0.7718], ["Ti", 0.3198, 0.1847, 0.7165], ["O", 0.8464, 0.3844, 0.7639], ["O", 0.9141, 0.6352, 0.741], ["O", 0.8096, 0.841, 0.9206], ["O", 0.8241, 0.974, 0.6904], ["O", 0.1348, 0.6807, 0.6911], ["Hf", 0.4331, 0.8196, 0.7848], ["O", 0.6266, 0.5437, 0.7418], ["O", 0.3352, 0.8624, 0.9007], ["O", 0.3601, 0.3884, 0.7955], ["O", 0.1351, 0.0302, 0.9147], ["O", 0.8657, 0.107, 0.7584], ["O", 0.0467, 0.6125, 0.8617], ["Ti", 0.7883, 0.3159, 0.6622], ["O", 0.6556, 0.6662, 0.6936], ["O", 0.344, 0.5624, 0.6946], ["O", 0.9904, 0.2679, 0.7163], ["O", 0.9949, 0.9861, 0.6389], ["O", 0.5123, 0.0349, 0.7901], ["O", 0.2492, 0.0674, 0.8021], ["O", 0.1506, 0.8465, 0.6401], ["O", 0.431, 0.3541, 0.6929], ["O", 0.1465, 0.0533, 0.7434], ["Hf", 0.7439, 0.006, 0.9384], ["O", 0.7177, 0.5241, 0.7964], ["O", 0.1851, 0.28, 0.8501], ["Hf", 0.1616, 0.2039, 0.8096], ["O", 0.6649, 0.3317, 0.6372], ["O", 0.6583, 0.8322, 0.6362], ["O", 0.3407, 0.2035, 0.9622], ["O", 0.6493, 0.0228, 0.9042], ["O", 0.294, 0.8291, 0.819], ["O", 0.1394, 0.1235, 0.6906], ["Ti", 0.9705, 0.3247, 0.7527], ["O", 0.327, 0.6561, 0.637], ["Ti", 0.9801, 0.3577, 0.9359], ["Ti", 0.171, 0.0215, 0.6608], ["O", 0.9806, 0.505, 0.6386], ["O", 0.9958, 0.4859, 0.9652], ["Ti", 0.4923, 0.0372, 0.8927], ["O", 0.9614, 0.034, 0.8075], ["O", 0.443, 0.2043, 0.746], ["O", 0.451, 0.8707, 0.7004], ["O", 0.308, 0.3498, 0.9135], ["O", 0.1725, 0.502, 0.9204], ["O", 0.5021, 0.5058, 0.964], ["Ti", 0.177, 0.929, 0.7694], ["O", 0.8386, 0.676, 0.638], ["O", 0.8313, 0.689, 0.964], ["Ti", 0.2828, 0.4891, 0.7695], ["O", 0.6993, 0.3677, 0.8601], ["O", 0.8469, 0.4812, 0.6858], ["Ti", 0.9823, 0.6425, 0.6686], ["O", 0.9408, 0.7842, 0.6901], ["Ti", 0.4299, 0.0849, 0.8172], ["Ti", 0.5185, 0.3263, 0.9373], ["Ti", 0.8185, 0.9479, 0.7804], ["Hf", 0.8417, 0.5341, 0.8844], ["Ti", 0.3405, 0.5239, 0.9402], ["O", 0.4761, 0.0653, 0.855], ["O", 0.3044, 0.1534, 0.6372], ["Ti", 0.6678, 0.67, 0.9348], ["O", 0.8443, 0.8597, 0.7456], ["O", 0.6589, 0.1762, 0.6871], ["Hf", 0.7902, 0.8168, 0.6639], ["O", 0.4786, 0.4636, 0.8568], ["O", 0.3391, 0.654, 0.9659], ["O", 0.6427, 0.329, 0.9648], ["O", 0.5675, 0.0022, 0.9635], ["O", 0.2783, 0.832, 0.7547], ["O", 0.4954, 0.1913, 0.913], ["O", 0.0266, 0.5618, 0.8047], ["Ti", 0.6403, 0.4657, 0.8378], ["O", 0.3306, 0.0507, 0.6903], ["O", 0.0215, 0.7955, 0.7844], ["Ti", 0.4874, 0.0202, 0.6781], ["Ti", 0.3148, 0.4307, 0.8716], ["O", 0.5204, 0.2815, 0.812], ["Ti", 0.895, 0.5671, 0.7793], ["Ti", 0.1465, 0.1803, 0.933], ["O", 0.149, 0.8365, 0.9641], ["Ti", 0.1806, 0.6397, 0.8279], ["O", 0.4838, 0.5086, 0.6375], ["O", 0.3089, 0.6097, 0.8029], ["O", 0.4876, 0.9948, 0.6384], ["O", 0.4199, 0.6758, 0.7513], ["O", 0.1001, 0.3189, 0.783], ["O", 0.1756, 0.3503, 0.6379], ["Hf", 0.2812, 0.6997, 0.7196], ["O", 0.835, 0.1987, 0.6385], ["O", 0.4942, 0.6424, 0.918], ["O", 0.1764, 0.3423, 0.9645], ["O", 0.9779, 0.1771, 0.9222], ["Hf", 0.1811, 0.664, 0.8956], ["O", 0.8824, 0.3876, 0.9096], ["O", 0.0107, 0.6917, 0.9119], ["Ti", 0.8083, 0.698, 0.724], ["O", 0.6665, 0.8204, 0.965], ["O", 0.7746, 0.6291, 0.8563], ["O", 0.27, 0.5818, 0.8643]]}, "structure_after_r2scan": {"lattice_angstrom": [[9.228, 5.328, 0.0], [-9.228, 5.328, 0.0], [0.0, 0.0, 45.553]], "sites_fractional": [["Si", 0.9961, 0.4992, 0.6019], ["Si", 0.1621, 0.8322, 0.6028], ["Si", 0.9961, 0.9957, 0.6022], ["Si", 0.1637, 0.333, 0.6012], ["Si", 0.3307, 0.6657, 0.6007], ["Si", 0.328, 0.1635, 0.601], ["Si", 0.497, 0.5, 0.6011], ["Si", 0.663, 0.8315, 0.6013], ["Si", 0.4966, 0.9971, 0.6021], ["Si", 0.6632, 0.3306, 0.601], ["Si", 0.8317, 0.6637, 0.6015], ["Si", 0.8313, 0.1699, 0.6027], ["C", 0.1637, 0.6669, 0.5887], ["C", 0.3301, 0.9977, 0.5884], ["C", 0.1619, 0.1646, 0.5882], ["C", 0.3307, 0.499, 0.5869], ["C", 0.4974, 0.8322, 0.5878], ["C", 0.496, 0.3316, 0.5886], ["C", 0.6651, 0.665, 0.5878], ["C", 0.8318, 0.0012, 0.5892], ["C", 0.6629, 0.1639, 0.5879], ["C", 0.83, 0.4976, 0.5875], ["C", 0.9976, 0.8316, 0.5877], ["C", 0.9983, 0.3338, 0.5881], ["Si", 0.1659, 0.6669, 0.5467], ["Si", 0.3326, 0.9992, 0.5466], ["Si", 0.1653, 0.166, 0.5465], ["Si", 0.3329, 0.4998, 0.546], ["Si", 0.4996, 0.8332, 0.5464], ["Si", 0.4993, 0.3329, 0.5465], ["Si", 0.6664, 0.6662, 0.5464], ["Si", 0.8334, 0.0006, 0.547], ["Si", 0.666, 0.1659, 0.5466], ["Si", 0.8328, 0.4996, 0.5463], ["Si", 0.9998, 0.833, 0.5465], ["Si", 0.9996, 0.3334, 0.5466], ["C", 0.1667, 0.5, 0.5326], ["C", 0.3333, 0.8333, 0.5326], ["C", 0.1667, 1.0, 0.5326], ["C", 0.3333, 0.3333, 0.5326], ["C", 0.5, 0.6667, 0.5326], ["C", 0.5, 0.1667, 0.5326], ["C", 0.6667, 0.5, 0.5326], ["C", 0.8333, 0.8333, 0.5326], ["C", 0.6667, 1.0, 0.5326], ["C", 0.8333, 0.3333, 0.5326], ["C", 0.0, 0.6667, 0.5326], ["C", 0.0, 0.1667, 0.5326], ["Si", 0.1667, 0.5, 0.491], ["Si", 0.3333, 0.8333, 0.491], ["Si", 0.1667, 1.0, 0.491], ["Si", 0.3333, 0.3333, 0.491], ["Si", 0.5, 0.6667, 0.491], ["Si", 0.5, 0.1667, 0.491], ["Si", 0.6667, 0.5, 0.491], ["Si", 0.8333, 0.8333, 0.491], ["Si", 0.6667, 1.0, 0.491], ["Si", 0.8333, 0.3333, 0.491], ["Si", 0.0, 0.6667, 0.491], ["Si", 0.0, 0.1667, 0.491], ["C", 0.1667, 0.6667, 0.4772], ["C", 0.3333, 0.0, 0.4772], ["C", 0.1667, 0.1667, 0.4772], ["C", 0.3333, 0.5, 0.4772], ["C", 0.5, 0.8333, 0.4772], ["C", 0.5, 0.3333, 0.4772], ["C", 0.6667, 0.6667, 0.4772], ["C", 0.8333, 0.0, 0.4772], ["C", 0.6667, 0.1667, 0.4772], ["C", 0.8333, 0.5, 0.4772], ["C", 0.0, 0.8333, 0.4772], ["C", 0.0, 0.3333, 0.4772], ["Si", 0.1667, 0.6667, 0.4358], ["Si", 0.3333, 0.0, 0.4358], ["Si", 0.1667, 0.1667, 0.4358], ["Si", 0.3333, 0.5, 0.4358], ["Si", 0.5, 0.8333, 0.4358], ["Si", 0.5, 0.3333, 0.4358], ["Si", 0.6667, 0.6667, 0.4358], ["Si", 0.8333, 0.0, 0.4358], ["Si", 0.6667, 0.1667, 0.4358], ["Si", 0.8333, 0.5, 0.4358], ["Si", 0.0, 0.8333, 0.4358], ["Si", 0.0, 0.3333, 0.4358], ["C", 1.0, 0.5, 0.4221], ["C", 0.1667, 0.8333, 0.4221], ["C", 0.0, 0.0, 0.4221], ["C", 0.1667, 0.3333, 0.4221], ["C", 0.3333, 0.6667, 0.4221], ["C", 0.3333, 0.1667, 0.4221], ["C", 0.5, 0.5, 0.4221], ["C", 0.6667, 0.8333, 0.4221], ["C", 0.5, 1.0, 0.4221], ["C", 0.6667, 0.3333, 0.4221], ["C", 0.8333, 0.6667, 0.4221], ["C", 0.8333, 0.1667, 0.4221], ["Si", 1.0, 0.5, 0.3805], ["Si", 0.1667, 0.8333, 0.3805], ["Si", 0.0, 0.0, 0.3805], ["Si", 0.1667, 0.3333, 0.3805], ["Si", 0.3333, 0.6667, 0.3805], ["Si", 0.3333, 0.1667, 0.3805], ["Si", 0.5, 0.5, 0.3805], ["Si", 0.6667, 0.8333, 0.3805], ["Si", 0.5, 1.0, 0.3805], ["Si", 0.6667, 0.3333, 0.3805], ["Si", 0.8333, 0.6667, 0.3805], ["Si", 0.8333, 0.1667, 0.3805], ["C", 0.1667, 0.6667, 0.3667], ["C", 0.3333, 0.0, 0.3667], ["C", 0.1667, 0.1667, 0.3667], ["C", 0.3333, 0.5, 0.3667], ["C", 0.5, 0.8333, 0.3667], ["C", 0.5, 0.3333, 0.3667], ["C", 0.6667, 0.6667, 0.3667], ["C", 0.8333, 0.0, 0.3667], ["C", 0.6667, 0.1667, 0.3667], ["C", 0.8333, 0.5, 0.3667], ["C", 0.0, 0.8333, 0.3667], ["C", 0.0, 0.3333, 0.3667], ["H", 0.1667, 0.6667, 0.3432], ["H", 0.3333, 0.0, 0.3432], ["H", 0.1667, 0.1667, 0.3432], ["H", 0.3333, 0.5, 0.3432], ["H", 0.5, 0.8333, 0.3432], ["H", 0.5, 0.3333, 0.3432], ["H", 0.6667, 0.6667, 0.3432], ["H", 0.8333, 0.0, 0.3432], ["H", 0.6667, 0.1667, 0.3432], ["H", 0.8333, 0.5, 0.3432], ["H", 0.0, 0.8333, 0.3432], ["H", 0.0, 0.3333, 0.3432], ["Si", 0.0024, 0.4995, 0.0001], ["Si", 0.1689, 0.8348, 0.999], ["Si", 0.0039, 0.0026, 0.0004], ["Si", 0.1702, 0.3345, 0.0008], ["Si", 0.3358, 0.6664, 0.001], ["Si", 0.3366, 0.1706, 0.9982], ["Si", 0.5022, 0.4996, 0.001], ["Si", 0.6661, 0.8288, 0.0009], ["Si", 0.516, 0.0004, 0.9967], ["Si", 0.6656, 0.3327, 0.0001], ["Si", 0.8357, 0.669, 0.9999], ["Si", 0.838, 0.1731, 0.0011], ["C", 0.1687, 0.6681, 0.0132], ["C", 0.3417, 0.0026, 0.0102], ["C", 0.17, 0.1676, 0.0137], ["C", 0.336, 0.4998, 0.0145], ["C", 0.5021, 0.8325, 0.014], ["C", 0.5006, 0.3334, 0.0141], ["C", 0.6685, 0.6652, 0.0142], ["C", 0.8342, 0.001, 0.013], ["C", 0.6703, 0.1695, 0.0138], ["C", 0.8346, 0.5009, 0.0128], ["C", 0.0023, 0.835, 0.0139], ["C", 0.0047, 0.3352, 0.0146], ["Si", 0.1669, 0.667, 0.055], ["Si", 0.3356, 0.0007, 0.0538], ["Si", 0.1675, 0.1667, 0.0552], ["Si", 0.3338, 0.4997, 0.0556], ["Si", 0.5001, 0.8335, 0.0552], ["Si", 0.4996, 0.3329, 0.0553], ["Si", 0.6668, 0.6661, 0.0555], ["Si", 0.8333, 0.0001, 0.0551], ["Si", 0.6667, 0.1669, 0.0551], ["Si", 0.8333, 0.5001, 0.0548], ["Si", 0.0003, 0.8335, 0.0552], ["Si", 0.0008, 0.3336, 0.0556], ["C", 0.1667, 0.5, 0.069], ["C", 0.3333, 0.8333, 0.069], ["C", 0.1667, 1.0, 0.069], ["C", 0.3333, 0.3333, 0.069], ["C", 0.5, 0.6667, 0.069], ["C", 0.5, 0.1667, 0.069], ["C", 0.6667, 0.5, 0.069], ["C", 0.8333, 0.8333, 0.069], ["C", 0.6667, 1.0, 0.069], ["C", 0.8333, 0.3333, 0.069], ["C", 0.0, 0.6667, 0.069], ["C", 0.0, 0.1667, 0.069], ["Si", 0.1667, 0.5, 0.1105], ["Si", 0.3333, 0.8333, 0.1105], ["Si", 0.1667, 1.0, 0.1105], ["Si", 0.3333, 0.3333, 0.1105], ["Si", 0.5, 0.6667, 0.1105], ["Si", 0.5, 0.1667, 0.1105], ["Si", 0.6667, 0.5, 0.1105], ["Si", 0.8333, 0.8333, 0.1105], ["Si", 0.6667, 1.0, 0.1105], ["Si", 0.8333, 0.3333, 0.1105], ["Si", 0.0, 0.6667, 0.1105], ["Si", 0.0, 0.1667, 0.1105], ["C", 0.1667, 0.6667, 0.1244], ["C", 0.3333, 0.0, 0.1244], ["C", 0.1667, 0.1667, 0.1244], ["C", 0.3333, 0.5, 0.1244], ["C", 0.5, 0.8333, 0.1244], ["C", 0.5, 0.3333, 0.1244], ["C", 0.6667, 0.6667, 0.1244], ["C", 0.8333, 0.0, 0.1244], ["C", 0.6667, 0.1667, 0.1244], ["C", 0.8333, 0.5, 0.1244], ["C", 0.0, 0.8333, 0.1244], ["C", 0.0, 0.3333, 0.1244], ["Si", 0.1667, 0.6667, 0.1658], ["Si", 0.3333, 0.0, 0.1658], ["Si", 0.1667, 0.1667, 0.1658], ["Si", 0.3333, 0.5, 0.1658], ["Si", 0.5, 0.8333, 0.1658], ["Si", 0.5, 0.3333, 0.1658], ["Si", 0.6667, 0.6667, 0.1658], ["Si", 0.8333, 0.0, 0.1658], ["Si", 0.6667, 0.1667, 0.1658], ["Si", 0.8333, 0.5, 0.1658], ["Si", 0.0, 0.8333, 0.1658], ["Si", 0.0, 0.3333, 0.1658], ["C", 1.0, 0.5, 0.1795], ["C", 0.1667, 0.8333, 0.1795], ["C", 0.0, 0.0, 0.1795], ["C", 0.1667, 0.3333, 0.1795], ["C", 0.3333, 0.6667, 0.1795], ["C", 0.3333, 0.1667, 0.1795], ["C", 0.5, 0.5, 0.1795], ["C", 0.6667, 0.8333, 0.1795], ["C", 0.5, 1.0, 0.1795], ["C", 0.6667, 0.3333, 0.1795], ["C", 0.8333, 0.6667, 0.1795], ["C", 0.8333, 0.1667, 0.1795], ["Si", 1.0, 0.5, 0.2211], ["Si", 0.1667, 0.8333, 0.2211], ["Si", 0.0, 0.0, 0.2211], ["Si", 0.1667, 0.3333, 0.2211], ["Si", 0.3333, 0.6667, 0.2211], ["Si", 0.3333, 0.1667, 0.2211], ["Si", 0.5, 0.5, 0.2211], ["Si", 0.6667, 0.8333, 0.2211], ["Si", 0.5, 1.0, 0.2211], ["Si", 0.6667, 0.3333, 0.2211], ["Si", 0.8333, 0.6667, 0.2211], ["Si", 0.8333, 0.1667, 0.2211], ["C", 0.1667, 0.6667, 0.2349], ["C", 0.3333, 0.0, 0.2349], ["C", 0.1667, 0.1667, 0.2349], ["C", 0.3333, 0.5, 0.2349], ["C", 0.5, 0.8333, 0.2349], ["C", 0.5, 0.3333, 0.2349], ["C", 0.6667, 0.6667, 0.2349], ["C", 0.8333, 0.0, 0.2349], ["C", 0.6667, 0.1667, 0.2349], ["C", 0.8333, 0.5, 0.2349], ["C", 0.0, 0.8333, 0.2349], ["C", 0.0, 0.3333, 0.2349], ["H", 0.1667, 0.6667, 0.2584], ["H", 0.3333, 0.0, 0.2584], ["H", 0.1667, 0.1667, 0.2584], ["H", 0.3333, 0.5, 0.2584], ["H", 0.5, 0.8333, 0.2584], ["H", 0.5, 0.3333, 0.2584], ["H", 0.6667, 0.6667, 0.2584], ["H", 0.8333, 0.0, 0.2584], ["H", 0.6667, 0.1667, 0.2584], ["H", 0.8333, 0.5, 0.2584], ["H", 0.0, 0.8333, 0.2584], ["H", 0.0, 0.3333, 0.2584], ["O", 0.3576, 0.362, 0.7414], ["O", 0.85, 0.1861, 0.9647], ["Hf", 0.9736, 0.0413, 0.721], ["O", 0.6715, 0.503, 0.9166], ["Ti", 0.3281, 0.503, 0.6543], ["O", 0.6414, 0.8279, 0.7933], ["Ti", 0.4913, 0.4858, 0.711], ["O", 0.0142, 0.01, 0.9641], ["O", 0.1537, 0.4821, 0.7466], ["Hf", 0.0109, 0.8378, 0.9362], ["Hf", 0.5244, 0.3486, 0.7713], ["Ti", 0.3278, 0.1573, 0.7169], ["O", 0.8519, 0.3565, 0.7629], ["O", 0.9258, 0.6097, 0.7408], ["O", 0.8118, 0.8306, 0.9197], ["O", 0.8303, 0.9547, 0.6915], ["O", 0.1418, 0.6541, 0.691], ["Hf", 0.438, 0.7874, 0.7857], ["O", 0.6357, 0.5108, 0.7403], ["O", 0.3364, 0.8461, 0.9008], ["O", 0.3687, 0.3573, 0.7949], ["O", 0.138, 0.0226, 0.9145], ["O", 0.8705, 0.0753, 0.7594], ["O", 0.0476, 0.5948, 0.861], ["Ti", 0.7804, 0.3039, 0.6621], ["O", 0.6612, 0.6424, 0.6934], ["O", 0.3509, 0.5362, 0.6946], ["O", 0.9974, 0.2392, 0.7177], ["O", 0.999, 0.9795, 0.6389], ["O", 0.5187, 0.0038, 0.7909], ["O", 0.2591, 0.0399, 0.8027], ["O", 0.1516, 0.8359, 0.6396], ["O", 0.4475, 0.3228, 0.6931], ["O", 0.1551, 0.0198, 0.7441], ["Hf", 0.7431, 0.0013, 0.9393], ["O", 0.7248, 0.4961, 0.7955], ["O", 0.1917, 0.2575, 0.85], ["Hf", 0.1705, 0.1752, 0.8101], ["O", 0.6637, 0.3271, 0.637], ["O", 0.6647, 0.826, 0.6368], ["O", 0.3384, 0.1974, 0.962], ["O", 0.6534, 0.0141, 0.9039], ["O", 0.2982, 0.7993, 0.8189], ["O", 0.1473, 0.1053, 0.6921], ["Ti", 0.9787, 0.2953, 0.7536], ["O", 0.3282, 0.6542, 0.6368], ["Ti", 0.9869, 0.3524, 0.9365], ["Ti", 0.1727, 0.0096, 0.6602], ["O", 0.9862, 0.5019, 0.6378], ["O", 0.9982, 0.483, 0.9647], ["Ti", 0.4928, 0.0231, 0.8943], ["O", 0.9734, 0.0028, 0.8068], ["O", 0.4512, 0.1736, 0.746], ["O", 0.4539, 0.8438, 0.6993], ["O", 0.3166, 0.3413, 0.9137], ["O", 0.1778, 0.4933, 0.9202], ["O", 0.503, 0.5002, 0.9638], ["Ti", 0.1871, 0.8991, 0.7704], ["O", 0.8401, 0.6677, 0.6374], ["O", 0.8322, 0.6826, 0.9637], ["Ti", 0.2914, 0.4602, 0.7697], ["O", 0.7009, 0.3511, 0.8611], ["O", 0.8472, 0.4731, 0.6853], ["Ti", 0.9929, 0.6311, 0.6685], ["O", 0.9494, 0.7697, 0.6898], ["Ti", 0.4401, 0.0592, 0.8177], ["Ti", 0.5158, 0.3185, 0.9368], ["Ti", 0.8253, 0.9159, 0.7809], ["Hf", 0.8422, 0.5228, 0.8846], ["Ti", 0.3456, 0.5205, 0.9408], ["O", 0.4832, 0.044, 0.856], ["O", 0.3044, 0.1455, 0.6371], ["Ti", 0.6706, 0.6633, 0.9347], ["O", 0.8512, 0.8292, 0.7457], ["O", 0.6538, 0.161, 0.6867], ["Hf", 0.7896, 0.7979, 0.6643], ["O", 0.481, 0.4452, 0.8559], ["O", 0.3419, 0.6521, 0.9654], ["O", 0.641, 0.3235, 0.9643], ["O", 0.569, 0.9994, 0.963], ["O", 0.2885, 0.8032, 0.7548], ["O", 0.4939, 0.1819, 0.9127], ["O", 0.0311, 0.5245, 0.8047], ["Ti", 0.6432, 0.4441, 0.8373], ["O", 0.3303, 0.0236, 0.6893], ["O", 0.0314, 0.7625, 0.7848], ["Ti", 0.4879, 0.9973, 0.6779], ["Ti", 0.3175, 0.4102, 0.8716], ["O", 0.5314, 0.2542, 0.8115], ["Ti", 0.9032, 0.5368, 0.7792], ["Ti", 0.1507, 0.1716, 0.9337], ["O", 0.1507, 0.8315, 0.9637], ["Ti", 0.1833, 0.6108, 0.8287], ["O", 0.4823, 0.5028, 0.6373], ["O", 0.3123, 0.5781, 0.8031], ["O", 0.4877, 0.9868, 0.638], ["O", 0.4261, 0.6467, 0.7516], ["O", 0.1095, 0.286, 0.7827], ["O", 0.1756, 0.3461, 0.6375], ["Hf", 0.2891, 0.6735, 0.7197], ["O", 0.8324, 0.1943, 0.6382], ["O", 0.4976, 0.6362, 0.9177], ["O", 0.1773, 0.3392, 0.9644], ["O", 0.986, 0.1739, 0.9221], ["Hf", 0.1787, 0.6499, 0.8956], ["O", 0.8941, 0.384, 0.9089], ["O", 0.0135, 0.6874, 0.9103], ["Ti", 0.8178, 0.6683, 0.7234], ["O", 0.6687, 0.8164, 0.9647], ["O", 0.7795, 0.6111, 0.8538], ["O", 0.2681, 0.5585, 0.8643]]}, "definitions": "The barrier for holes is the channel's valence edge less the insulator's, and that for electrons is the insulator's conduction edge less the channel's. By our own rule, the glass's valence edge passes over one filled level for every 20 anions, which in oxides usually puts it 0.2 to 0.7 eV under the highest, and with nitrogen can put it further. Its conduction edge passes over up to as many empty levels that are spread over fewer than ten atoms.", "run_times": ["r²SCAN and HSE06 on the channel's crystal (8 atoms): 8 s on 16 vCPUs (Intel Xeon).", "melt, quench and vibrations of the glass with PET-MAD, 6 runs (102 atoms): 1,561 to 2,541 s each on 4 vCPUs (AMD EPYC).", "r²SCAN relaxation of the glass in the DFT code, 6 runs (102 atoms): 176 to 588 s each on 16 vCPUs (AMD EPYC).", "levels of the glass in the DFT code, once with HSE06 and twice with dielectric-dependent PBE0, 6 runs (102 atoms): 340 to 670 s each on 16 vCPUs (AMD EPYC).", "melt and quench of the insulator on the channel with PET-MAD, 10 runs (279 atoms): 821 to 2,908 s each on 16 vCPUs (AMD EPYC, Intel Xeon).", "r²SCAN relaxation of the stack in the DFT code, 10 runs (375 atoms): 236 to 998 s each on 16 vCPUs (AMD EPYC, Intel Xeon)."]}